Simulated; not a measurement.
{"film": "Mo", "face": "Mo(110)", "precursor": "Mo(CH2CHCH2)Cp(CO)2", "co_reactants": ["H2O2"], "abbreviations": {"CpH": "cyclopentadiene, C5H6", "Cp": "cyclopentadienyl, C5H5"}, "about": "A calculated cycle of thermal atomic layer deposition (ALD), in growth on one face of the film itself, so it says nothing of nucleation on another material. Its values are calculated, and use a measurement only where they say so. The precursor and the process may never have been tried, and volatility wasn't calculated. * marks an adsorbed species, (g) a gas and (s) a solid. Formulas show which atoms are joined, and no multiple bonds.", "caveat": "In rev-vdW-DF2's tests of this slab with Cl, CO and an adatom, a finer k-mesh than the energies' moved an energy of adsorption by up to 0.03 eV (1.5%), a wider cell (where the site was the same) by 0.02 eV (0.8%), and more held layers by 0.02 eV (0.9%), where the percentages are of those energies' mean size. ", "series": ["Thermal ALD on Mo(110) with H2O2, in which the metal's precursor changes", "Thermal ALD on Mo(110) from Mo(CH2CHCH2)Cp(CO)2, in which the co-reactant changes", "Thermal ALD from Mo(CH2CHCH2)Cp(CO)2 and H2O2, in which the film or its face changes"], "conditions": "Mo(CH2CHCH2)Cp(CO)2 at 10 Pa for 2 s, then H2O2 at 100 Pa for 10 s, each followed by 5 s in vacuum.", "method": {"slab": "The slab was cut from the crystal at rev-vdW-DF2's lattice (a = 3.149 Å), and is 6.7 Å thick, with its lowest 50% of atoms held.", "dft": "Plane-wave PAW DFT in our DFT code. Each adsorbed fragment and each step was calculated alone on a slab about 11 to 14 Å wide. Learned potentials proposed poses and paths, and rev-vdW-DF2 gave the structures and the adsorbates' harmonic vibrations. r²SCAN+rVV10, optB88-vdW and RPBE are single points on those. optB88-vdW is close kin to rev-vdW-DF2, so their agreement shows little. RPBE has no dispersion, and can leave a molecule unbound on those structures, which acts as a false barrier to its landing, so its kinetics means little for bulky precursors.", "network": "The steps were listed by rule: the loss of each ligand, the scissions of small fragments, chosen transfers of H and of ligands, and the ways to volatile products. A step outside that list may be faster. A metal complex or silane that any of our cycles doses is taken only in the pose in which it lands, even where a step makes it on the face. Some have a form that is lower by 0.2 to about 2 eV, so such a step can be far too slow. A larger ligand breaks down only by the one or two routes that a rough search with the learned potential PET-MAD found easiest, and takes H in one order. That choice matters: for one Ru precursor, adding other cycles' carbon fragments cut the growth 7 to 600 times, and the precursor's own deposition thousands of times.", "rates": "Harmonic transition-state theory, on the adsorbates' own modes less a saddle's lowest, with those under 50 cm⁻¹ raised to that, and ideal gases with their full entropy. There's no tunnelling, and equivalent paths count once. Diffusion and a molecule's landing in its adsorbed state are assumed to have no barrier. An atom joins or leaves a solid, with no barrier, as a bare adatom. On a flat face a lone one usually lies well above the solid, so the last ligand may leave more easily at a real step or island. A metal atom can also do so with one of the face's O, as at a kink, and in a further run with one halogen. Either can give etching, which may or may not be real. Where DFT's layers of a compound film's own elements, or of Al or Zn, gather into islands, atoms also pass straight between those and the solids, which can speed etching as well as growth, though a step's values are a lone adatom's. Other atoms first have to leave theirs.", "simulation": "Our own mean-field rate equations, with 15 sites a nm² and nothing fitted to measurements, ran from the clean face for up to 100 cycles. Residues can go on building up for thousands, so even a growth that isn't marked as still changing may later fall, or stop. By-products never return, one with a metal, Si or B but no C or H leaves no faster than its vapour pressure in that functional allows (where it isn't also a reactant, and the calculated solids and 100 Pa of O2 can make it up; RPBE's is often many powers of ten above the others', and can give false etching), and the face keeps its structure. In a cycle, residues stay on top and block the face, and a solid that their chemical potentials favour is only noted. The precursor was also run by itself, on the steps that all its cycles on this face share, and once more with its metal's carbides, nitrides, oxides and phosphides free to grow and one atomic layer of the film within reach. Any carbon of its own can also become graphite, with no barrier, in a third such run, and in no other. In those three its own O, and its N except on a nitride, are crowded as its other fragments are. No other solid has a surface of its own, so the model can miss the growth of an oxide that ends a real window. The cycles ended sooner only where they repeated exactly, or were very slow to integrate. Any others are marked as still changing if their deposit varied by over 5% plus 0.005 atoms a nm² in the last 30, unless they swing. A swing's mean can depend on the time steps. Bare foreign adatoms that are under 1e-20 a site name no solid, unless the face also holds islands of them, or bare carbon chains.", "crowding": "A fragment's binding weakens as in DFT's layers of it, or of one with the same two or more atoms other than H, and steeply beyond the densest, which a small cell can make too sharp for a large ligand. Any other, and NH3, is raised by the layer's spreading pressure times its van der Waals footprint, and if it's volatile by at most its binding. Any attraction in DFT's layers is left out, unless single atoms gather into islands. A gas with a calculated vapour pressure counts as volatile above 1e-4 Pa, a sharp switch that can itself start or stop the growth. Only this cycle's own layers lend their curves, so another cycle on this face may crowd the same fragment differently. A molecule that may lie on top of the layer takes almost no room, so one that evaporates slowly can pile up past a layer. A metal complex's saddle is raised as its reactants are, and any other by the mean of its two sides. There are no hydrogen bonds between unlike species, so NH3 and H2O are hindered too much. In 5678 of our rev-vdW-DF2 calculations of a fragment or a saddle in a layer of another, made after this rule was chosen, the mean rise was 0.52 eV, and 0.80 eV by this rule, whose mean error was 0.50 eV (77% of the rises' mean size). 40% of those layers were of O, CO, Cl or F, and 75% on pure metals. A full layer can jam, since a step's products need their whole size in it, which can give a false lack of growth. Growth can be very sensitive to those sizes: making one residue 7% smaller cut one cycle's a hundredfold, and giving fragments that differ only in H their own sizes, in place of one, moved some onsets by over 200 K, in several functionals alike. The model also assumes that H crowds only H, that bare metal atoms crowd only each other, that a co-reactant's own O, N, halogen, Si, B, Al or Zn species crowd only each other (but for O beside a halide or oxide precursor), and that all the rest crowd each other. In DFT's layers those groups do crowd each other. The assumption stands in for a real layer's defects and for reactions on top of it, so the groups' amounts can add up to more than a real face holds. One further run has a single group. Where a layer was calculated in two cells, and its lone fragment binds more strongly in the wider one than in the narrower, that gain is left out, as is any smaller repulsion."}, "checks_against_measurements": ["This model missed our pass mark against published processes (70% of each outcome right, and temperatures within 50 K, better than guessing their median and 75% in order). So did an earlier version, whose cases guided its changes. It ran at its own doses, on flat faces, and is fitted to no case, but wasn't built blind to any. Growth counted, self-limited or not, at any temperature that the paper tried, unless one foreign solid stayed favoured. The figures are rev-vdW-DF2's. Its new cases are too few for a pass. Of 6 processes that grew the metal, it grew it in 3, but all of those are just old cases with one more dose. In 6 that grew an oxide or a nitride, it grew no metal, but nothing else either. For 7 precursors, its temperatures of decomposition were a mean 219 K from the published ones (42% of the absolute temperature; +162 K with its sign), or 120 K (23%; +40 K) if their carbon can become graphite, against 85 K for guessing their median. Many of the published ones are only upper bounds, and one is disputed. On the old cases, which are no test of the changes, it grew the metal in 19 of the 24 that did (RPBE in 4, and rev-vdW-DF2 in 2 if every adsorbate crowds every other), and wrongly in 3 of the 11 that didn't. It was off by 78 K (16%; +58 K) in 18 lowest reported temperatures of growth, against 47 K for guessing, and by 267 K (50%; +255 K) in 8 of decomposition, or 126 K (24%; +37 K) with graphite, against 86 K. Temperatures outside 50 to 650 °C count as those ends, and without graphite 9 of the 15 precursors didn't decompose below 650 °C. Most of the processes that grew the metal burn the ligands of Ru, Rh or Ir, and none confirms the model's growth from a chloride, or of a silicide or an aluminide.", "Against the tabulated enthalpies of 26 whole reactions of 12 precursors (halides, carbonyls and RuO₄), for each molecule of precursor, the mean absolute error was 1.57 eV (47% of the mean size) in rev-vdW-DF2, 1.59 (47%) in r²SCAN+rVV10, 1.94 (57%) in optB88-vdW and 1.76 (52%) in RPBE. Every one was too far uphill in every method, so the methods' spread doesn't show this error. VASP repeated three of them in all but RPBE, and was a further 0.05 to 0.36 eV uphill (2% to 13% of the error). In rev-vdW-DF2, 93 differences between them of over 0.3 eV (5.1 on average) were 15% off, and 95% had the right sign. So rev-vdW-DF2 missed our pass mark (0.5 eV and 15%). For 3 that burn two precursors' ligands, the mean absolute error was 5.53 eV (8.9% of the mean size) in rev-vdW-DF2, 4.46 (7.1%) in r²SCAN+rVV10, 5.67 (9.1%) in optB88-vdW and 4.88 (7.8%) in RPBE. So rev-vdW-DF2 missed our pass mark (the same).", "Against 15 barriers of small molecules on Ru, Rh, Ir and NiAl, derived from measurements (three are those of functionals that match molecular beams, one of them RPBE), the mean absolute error was 0.41 eV (46% of the mean size) in rev-vdW-DF2, 0.50 (55%) in r²SCAN+rVV10, 0.35 (39%) in optB88-vdW and 0.16 (18%) in RPBE. On average rev-vdW-DF2 put the 7 from the gas 0.56 eV (77%) too low, the 5 splittings on the surface 0.29 eV (31%) too low and the 3 recombinations 0.28 eV (22%) too high. In rev-vdW-DF2, 29 differences between them of over 0.2 eV (0.87 on average) were 58% off, and 86% had the right sign. So rev-vdW-DF2 missed our pass mark (0.2 eV and 25%, with differences under 50% off and 85% right in sign). RPBE met it. Trends between faces are barely tested. No measured case had a halogen, a precursor or a large ligand, or was on Mo or a silicide.", "Against 9 binding energies of H, O and small molecules on Ru, Rh and Ir, derived from measurements, the mean absolute error was 0.33 eV (29% of the mean size) in rev-vdW-DF2, 0.49 (43%) in r²SCAN+rVV10, 0.33 (29%) in optB88-vdW and 0.29 (25%) in RPBE. In rev-vdW-DF2, all of them were too strong. RPBE's error is mostly that of NH₃ and two alkanes, which it binds too weakly or not at all. In rev-vdW-DF2, 7 differences between them of over 0.2 eV (0.61 on average) were 25% off, and 100% had the right sign. So rev-vdW-DF2 missed our pass mark (0.2 eV and 25%, with differences under 50% off and 85% right in sign). Trends between faces are barely tested. No measured case had a halogen, a precursor or a large ligand, or was on Mo or a compound."], "this_network": {"fragments": 97, "steps": {"with a saddle": 170, "with no saddle on their lowest proposed path": 2, "with an estimated top": 9, "dropped, since a fragment of theirs falls apart by itself": 3}, "layers": 13}, "how_steps_are_given": "Each functional's list is the reaction energy and the barrier (electronic, in eV), and log10 of the rate constant per second at 200, 300 and 400 °C. All are for the bare face, and count from reactants that lie apart, so crowding changes them. A rate is the constant times each reactant's coverage, and a landing's is for one site at its dose's pressure. The bonds and the prefactor are rev-vdW-DF2's, and the prefactor goes with the electronic barrier at 300 °C. The lists of fastest steps rank only scissions, chosen transfers and desorption, and not additions or most other reverse steps, which may be faster.", "cycle": {"simulation": "rev-vdW-DF2's at 400 °C", "outcome": "self-limited growth", "its last cycle's balance for each Mo atom, to two figures, without traces but with side reactions, which an endless supply of gas can make huge": "Mo(CH2CHCH2)Cp(CO)2(g) + 300 H2O2(g) → Mo(s) + 9.4 CO2(g) + 0.55 CO(g) + 250 H2(g) + 260 O2(g) + 51 H2O(g)", "route": "One closed route along that cycle's net flows, for one unit of Mo. Others run beside it, so its net reaction needn't be the balance.", "net": {"reaction": "Mo(CH2CHCH2)Cp(CO)2(g) + 9 H2O2(g) → Mo(s) + 10 CO2(g) + 14 H2(g)", "electronic energy, and free energy at 200, 300 and 400 °C with each gas at 1 bar, in eV": {"rev-vdW-DF2": [-23.63, -33.96, -35.58, -37.2], "r²SCAN+rVV10": [-23.53, -33.87, -35.48, -37.11], "optB88-vdW": [-24.06, -34.4, -36.01, -37.63], "RPBE": [-24.95, -35.29, -36.9, -38.53]}, "agreement": "The functionals agree on the sign at 300 °C, where they differ by up to 1.42 eV, or 4% of its mean size.", "by_other_methods": {"about": "Enthalpy at 298 K, partly from measurement. The gases and the solid's free atoms are in each method, in Gaussians, with rev-vdW-DF2's vibrations. The atoms condense by their elements' measured enthalpies of sublimation (CRC Handbook, 2000), and a compound forms from its elements in rev-vdW-DF2. It has no spin–orbit coupling, whose lowering of a heavy atom would put deposition further downhill. No rate or simulation uses it. Against the tabulated enthalpies of 12 reductions of gaseous halides and oxides by H₂, the mean absolute error was 0.46 eV (20% of the mean size) in ωB97M-V, 0.55 (23%) in ωB97M(2) and 0.35 (15%) in CCSD(T). So ωB97M-V missed our pass mark (0.5 eV and 15%). On the 26 reactions by which the slabs' methods were checked, the mean absolute error was 0.72 eV (21% of the mean size) in ωB97M-V, 0.85 (25%) in ωB97M(2) and 0.32 (9.4%) in CCSD(T). On the 3 that burn ligands, the mean absolute error was 1.68 eV (2.7% of the mean size) in ωB97M-V, 1.68 (2.7%) in ωB97M(2) and 0.32 (2.1%) in CCSD(T) (on the 1 that gave a value). No scored case had Rh or Ir.", "enthalpy_at_25_°C_eV": {"CCSD(T)": -26.41, "ωB97M-V": -26.36, "ωB97M(2)": -26.51}}}, "doses": [{"dose": "Mo(CH2CHCH2)Cp(CO)2", "sum": "Mo(CH2CHCH2)Cp(CO)2(g) → MoCp(CO)2* + 5/2 H2(g) + 3/2 C2*", "steps": [{"step": "Mo(CH2CHCH2)Cp(CO)2(g) → Mo(CH2CHCH2)Cp(CO)2*", "rev-vdW-DF2": [-5.17, 0.0, 3.7, 3.7, 3.6], "r²SCAN+rVV10": [-5.74, 0.0, 3.7, 3.7, 3.6], "optB88-vdW": [-4.85, 0.0, 3.7, 3.7, 3.6], "RPBE": [-2.33, 0.0, 3.7, 3.7, 3.6]}, {"step": "Mo(CH2CHCH2)Cp(CO)2* → MoCp(CO)2* + CH2CHCH2*", "note": "Its top isn't a converged saddle, but is held where a learned potential's was.", "rev-vdW-DF2": [-1.34, 0.14, 11.3, 11.6, 11.8], "r²SCAN+rVV10": [-1.46, 0.15, 11.2, 11.5, 11.7], "optB88-vdW": [-1.33, 0.1, 11.7, 11.9, 12.1], "RPBE": [-1.49, 0.12, 11.5, 11.7, 11.9], "log10_prefactor": 12.8}, {"step": "CH2CHCH2* → CH2CHCH* + H*", "rev-vdW-DF2": [-0.37, 0.53, 9.2, 10.0, 10.6], "r²SCAN+rVV10": [-0.41, 0.58, 8.7, 9.6, 10.3], "optB88-vdW": [-0.37, 0.54, 9.1, 9.9, 10.5], "RPBE": [-0.35, 0.57, 8.9, 9.7, 10.4], "bonds_at_the_saddle": "C–H 1.76 Å", "log10_prefactor": 14.7}, {"step": "CH2CHCH* → CHCHCH* + H*", "rev-vdW-DF2": [-0.43, 0.39, 10.3, 10.8, 11.2], "r²SCAN+rVV10": [-0.51, 0.4, 10.2, 10.7, 11.1], "optB88-vdW": [-0.37, 0.41, 10.0, 10.6, 11.0], "RPBE": [-0.35, 0.4, 10.1, 10.7, 11.1], "bonds_at_the_saddle": "C–H 1.53 Å", "log10_prefactor": 14.2}, {"step": "CHCHCH* → C2H2* + CH*", "rev-vdW-DF2": [-1.16, 0.17, 11.2, 11.5, 11.7], "r²SCAN+rVV10": [-1.32, 0.15, 11.5, 11.8, 11.9], "optB88-vdW": [-1.18, 0.18, 11.1, 11.5, 11.7], "RPBE": [-1.22, 0.16, 11.4, 11.6, 11.9], "bonds_at_the_saddle": "C–C 1.84 Å", "log10_prefactor": 13.1}, {"step": "C2H2* → CHC* + H*", "rev-vdW-DF2": [-0.03, 1.07, 3.5, 5.3, 6.5], "r²SCAN+rVV10": [-0.08, 1.12, 3.0, 4.8, 6.1], "optB88-vdW": [-0.01, 1.1, 3.2, 5.0, 6.3], "RPBE": [0.01, 1.12, 3.0, 4.9, 6.2], "bonds_at_the_saddle": "C–H 1.69 Å", "log10_prefactor": 14.7}, {"step": "CHC* → C2* + H*", "rev-vdW-DF2": [-0.15, 1.0, 3.8, 5.5, 6.6], "r²SCAN+rVV10": [-0.21, 1.02, 3.6, 5.3, 6.5], "optB88-vdW": [-0.14, 1.05, 3.3, 5.1, 6.3], "RPBE": [-0.1, 1.05, 3.3, 5.0, 6.3], "bonds_at_the_saddle": "C–H 1.39 Å", "log10_prefactor": 14.3}, {"step": "CH* → C* + H*", "rev-vdW-DF2": [-0.01, 1.11, 2.3, 4.2, 5.5], "r²SCAN+rVV10": [-0.03, 1.18, 1.5, 3.5, 4.9], "optB88-vdW": [0.04, 1.17, 1.6, 3.6, 5.0], "RPBE": [0.16, 1.24, 0.9, 3.0, 4.5], "bonds_at_the_saddle": "C–H 1.53 Å", "log10_prefactor": 13.9}, {"step": "2 C* → C2*", "times": "1/2", "rev-vdW-DF2": [-0.13, 1.65, -4.3, -1.3, 0.9], "r²SCAN+rVV10": [-0.1, 1.72, -5.0, -1.9, 0.4], "optB88-vdW": [-0.21, 1.57, -3.5, -0.6, 1.4], "RPBE": [-0.35, 1.39, -1.5, 1.1, 2.8], "bonds_at_the_saddle": "C–C 2.06 Å", "log10_prefactor": 13.2}, {"step": "2 H* → H2*, with no saddle by assumption", "times": "5/2", "note": "Many starts of H2* fell apart as they relaxed on the learned potential PET-MAD, so the simulation lets it split and rejoin with no saddle, beside any path that has one. DFT didn't test that.", "reaction_energy_eV": {"rev-vdW-DF2": 1.01, "r²SCAN+rVV10": 1.13, "optB88-vdW": 0.99, "RPBE": 0.95}}, {"step": "H2* → H2(g)", "times": "5/2", "rev-vdW-DF2": [0.4, 0.4, 10.5, 11.1, 11.6], "r²SCAN+rVV10": [0.49, 0.49, 9.5, 10.3, 10.9], "optB88-vdW": [0.35, 0.35, 11.0, 11.6, 11.9], "RPBE": [0.21, 0.21, 12.6, 12.8, 13.0], "log10_prefactor": 14.7}]}, {"dose": "H2O2", "sum": "MoCp(CO)2* + 9 H2O2(g) + 3/2 C2* → Mo(s) + 10 CO2(g) + 23/2 H2(g)", "steps": [{"step": "MoCp(CO)2* → MoCp(CO)* + CO*", "rev-vdW-DF2": [0.77, 0.92, 3.3, 5.1, 6.3], "r²SCAN+rVV10": [0.76, 0.96, 2.9, 4.7, 5.9], "optB88-vdW": [0.88, 0.9, 3.5, 5.2, 6.4], "RPBE": [1.12, 1.12, 2.6, 4.5, 5.9], "bonds_at_the_saddle": "Mo–C 2.69 Å", "log10_prefactor": 13.1}, {"step": "MoCp(CO)* → Mo(CO)* + (Cp)*", "rev-vdW-DF2": [0.33, 0.97, 2.0, 3.9, 5.2], "r²SCAN+rVV10": [0.4, 1.03, 1.5, 3.4, 4.8], "optB88-vdW": [0.27, 0.94, 2.4, 4.2, 5.5], "RPBE": [0.15, 0.94, 2.5, 4.2, 5.5], "bonds_at_the_saddle": "Mo–C 3.12 Å", "log10_prefactor": 12.5}, {"step": "H2O2(g) → 2 OH*", "times": "9", "note": "No minimum was found for H2O2*, whose pieces stand for it.", "rev-vdW-DF2": [-6.26, 0.0, 5.1, 5.1, 5.1], "r²SCAN+rVV10": [-6.75, 0.0, 5.1, 5.1, 5.1], "optB88-vdW": [-6.33, 0.0, 5.1, 5.1, 5.1], "RPBE": [-5.25, 0.0, 5.1, 5.1, 5.1]}, {"step": "Mo(CO)* → Mo* + CO*", "rev-vdW-DF2": [0.2, 0.2, 11.1, 11.5, 11.8], "r²SCAN+rVV10": [0.17, 0.2, 10.9, 11.4, 11.7], "optB88-vdW": [0.16, 0.16, 11.9, 12.1, 12.3], "RPBE": [0.12, 0.12, 12.6, 12.9, 13.1], "bonds_at_the_saddle": "Mo–C 2.77 Å", "log10_prefactor": 13.3}, {"step": "OH* → H* + O*", "times": "18", "rev-vdW-DF2": [-1.12, 0.65, 8.0, 8.9, 9.6], "r²SCAN+rVV10": [-1.17, 0.69, 7.6, 8.6, 9.3], "optB88-vdW": [-1.12, 0.7, 7.4, 8.5, 9.2], "RPBE": [-1.11, 0.64, 8.1, 9.0, 9.7], "bonds_at_the_saddle": "O–H 1.16 Å", "log10_prefactor": 14.6}, {"step": "(Cp)* + O* → cyclo[CH(O)CHCHCHCH]*", "rev-vdW-DF2": [1.64, 1.86, -7.0, -3.6, -1.1], "r²SCAN+rVV10": [1.73, 1.96, -8.1, -4.4, -1.9], "optB88-vdW": [1.65, 1.85, -6.9, -3.4, -1.0], "RPBE": [1.65, 1.93, -7.8, -4.2, -1.7], "bonds_at_the_saddle": "O–C 1.68 Å", "log10_prefactor": 12.8}, {"step": "cyclo[CH(O)CHCHCHCH]* → CHCHCHCHCHO*", "rev-vdW-DF2": [-0.45, 0.65, 7.0, 8.1, 8.8], "r²SCAN+rVV10": [-0.54, 0.61, 7.4, 8.4, 9.1], "optB88-vdW": [-0.4, 0.72, 6.2, 7.4, 8.2], "RPBE": [-0.37, 0.79, 5.5, 6.8, 7.8], "bonds_at_the_saddle": "C–C 1.94 Å", "log10_prefactor": 13.7}, {"step": "CHCHCHCHCHO* → CHCCHCHCHO* + H*", "rev-vdW-DF2": [-0.69, 0.35, 10.9, 11.4, 11.8], "r²SCAN+rVV10": [-0.77, 0.36, 10.8, 11.3, 11.7], "optB88-vdW": [-0.66, 0.38, 10.6, 11.1, 11.5], "RPBE": [-0.68, 0.35, 10.9, 11.4, 11.7], "bonds_at_the_saddle": "C–H 1.42 Å", "log10_prefactor": 14.5}, {"step": "CHCCHCHCHO* → CHCCHCHCO* + H*", "rev-vdW-DF2": [-0.62, 0.28, 11.3, 11.6, 11.9], "r²SCAN+rVV10": [-0.68, 0.28, 11.3, 11.6, 11.9], "optB88-vdW": [-0.62, 0.3, 11.1, 11.5, 11.8], "RPBE": [-0.61, 0.29, 11.2, 11.6, 11.8], "bonds_at_the_saddle": "C–H 1.55 Å", "log10_prefactor": 14.1}, {"step": "CHCCHCHCO* → CCHCHCO* + CH*", "rev-vdW-DF2": [-0.16, 0.82, 5.0, 6.4, 7.5], "r²SCAN+rVV10": [-0.27, 0.79, 5.3, 6.7, 7.7], "optB88-vdW": [-0.17, 0.82, 5.0, 6.5, 7.5], "RPBE": [-0.21, 0.81, 5.1, 6.6, 7.6], "bonds_at_the_saddle": "C–C 2.11 Å", "log10_prefactor": 13.7}, {"step": "CCHCHCO* → CCCHCO* + H*", "rev-vdW-DF2": [0.06, 1.09, 3.5, 5.2, 6.5], "r²SCAN+rVV10": [0.01, 1.12, 3.1, 4.9, 6.2], "optB88-vdW": [0.13, 1.18, 2.5, 4.4, 5.8], "RPBE": [0.1, 1.17, 2.6, 4.5, 5.8], "bonds_at_the_saddle": "C–H 1.53 Å", "log10_prefactor": 14.8}, {"step": "CCCHCO* → CHCO* + C2*", "rev-vdW-DF2": [-0.62, 0.77, 5.5, 6.8, 7.8], "r²SCAN+rVV10": [-0.71, 0.8, 5.1, 6.5, 7.5], "optB88-vdW": [-0.63, 0.81, 5.0, 6.5, 7.5], "RPBE": [-0.71, 0.75, 5.7, 7.0, 7.9], "bonds_at_the_saddle": "C–C 1.82 Å", "log10_prefactor": 13.6}, {"step": "CHCO* → CO* + CH*", "rev-vdW-DF2": [-0.22, 0.77, 5.6, 6.9, 7.9], "r²SCAN+rVV10": [-0.32, 0.77, 5.6, 7.0, 7.9], "optB88-vdW": [-0.26, 0.75, 5.8, 7.1, 8.1], "RPBE": [-0.28, 0.75, 5.8, 7.1, 8.1], "bonds_at_the_saddle": "C–C 1.89 Å", "log10_prefactor": 13.7}, {"step": "C2* + O* → CCO*", "times": "5/2", "rev-vdW-DF2": [2.17, 2.7, -15.2, -10.2, -6.7], "r²SCAN+rVV10": [2.36, 2.87, -17.0, -11.7, -8.0], "optB88-vdW": [2.22, 2.74, -15.7, -10.6, -7.0], "RPBE": [1.98, 2.7, -15.2, -10.2, -6.7], "bonds_at_the_saddle": "C–O 1.58 Å", "log10_prefactor": 13.5}, {"step": "CCO* → CO* + C*", "times": "5/2", "rev-vdW-DF2": [-0.3, 0.84, 4.9, 6.4, 7.5], "r²SCAN+rVV10": [-0.37, 0.89, 4.4, 6.1, 7.2], "optB88-vdW": [-0.3, 0.79, 5.4, 6.9, 7.9], "RPBE": [-0.23, 0.64, 7.0, 8.2, 9.1], "bonds_at_the_saddle": "C–C 1.78 Å", "log10_prefactor": 13.9}, {"step": "CH* + O* → HCO*", "times": "2", "rev-vdW-DF2": [1.84, 2.14, -9.7, -5.7, -2.9], "r²SCAN+rVV10": [2.01, 2.3, -11.4, -7.1, -4.1], "optB88-vdW": [1.86, 2.13, -9.7, -5.7, -2.9], "RPBE": [1.83, 2.15, -9.9, -5.8, -3.0], "bonds_at_the_saddle": "C–O 1.76 Å", "log10_prefactor": 13.1}, {"step": "HCO* → CO* + H*", "times": "2", "rev-vdW-DF2": [-0.12, 0.67, 7.5, 8.6, 9.4], "r²SCAN+rVV10": [-0.16, 0.69, 7.3, 8.4, 9.2], "optB88-vdW": [-0.1, 0.7, 7.2, 8.3, 9.2], "RPBE": [-0.27, 0.53, 9.0, 9.8, 10.4], "bonds_at_the_saddle": "C–H 1.42 Å", "log10_prefactor": 14.5}, {"step": "C* + O* → CO*", "times": "5/2", "rev-vdW-DF2": [1.73, 2.56, -13.8, -9.0, -5.7], "r²SCAN+rVV10": [1.88, 2.79, -16.1, -11.0, -7.4], "optB88-vdW": [1.71, 2.54, -13.5, -8.8, -5.5], "RPBE": [1.4, 2.42, -12.3, -7.8, -4.7], "bonds_at_the_saddle": "C–O 1.88 Å", "log10_prefactor": 13.5}, {"step": "CO* + O* → CO2*", "times": "10", "rev-vdW-DF2": [1.47, 1.74, -5.9, -2.7, -0.4], "r²SCAN+rVV10": [1.56, 1.86, -7.2, -3.8, -1.3], "optB88-vdW": [1.51, 1.76, -6.1, -2.8, -0.5], "RPBE": [1.58, 1.77, -6.2, -2.9, -0.6], "bonds_at_the_saddle": "C–O 1.66 Å", "log10_prefactor": 12.6}, {"step": "CO2* → CO2(g)", "times": "10", "rev-vdW-DF2": [1.55, 1.55, 0.1, 3.0, 5.0], "r²SCAN+rVV10": [1.77, 1.77, -2.2, 1.0, 3.3], "optB88-vdW": [1.54, 1.54, 0.2, 3.1, 5.1], "RPBE": [0.58, 0.58, 10.5, 11.6, 12.3], "log10_prefactor": 16.7}, {"step": "2 H* → H2*, with no saddle by assumption", "times": "23/2", "values": "as above"}, {"step": "H2* → H2(g)", "times": "23/2", "values": "as above"}, {"step": "Mo* → Mo(s)", "reaction_energy_eV": {"rev-vdW-DF2": -1.12, "r²SCAN+rVV10": -1.18, "optB88-vdW": -1.03, "RPBE": -0.99}}]}]}, "competing_reactions": {"fastest_steps_of_each_reactant_and_ligand": {"Mo(CH2CHCH2)Cp(CO)2*": [{"step": "Mo(CH2CHCH2)Cp(CO)2* → MoCp(CO)2* + CH2CHCH2*", "values": "as above"}, {"step": "Mo(CH2CHCH2)Cp(CO)2* → Mo(CH2CHCH)Cp(CO)2* + H*", "rev-vdW-DF2": [-1.14, 0.46, 9.8, 10.5, 11.0], "r²SCAN+rVV10": [-1.17, 0.46, 9.8, 10.5, 10.9], "optB88-vdW": [-1.14, 0.51, 9.3, 10.1, 10.6], "RPBE": [-1.17, 0.54, 9.0, 9.8, 10.4], "bonds_at_the_saddle": "C–H 1.59 Å", "log10_prefactor": 14.5}, {"step": "Mo(CH2CHCH2)Cp(CO)2* → Mo(CH2CHCH2)Cp(CO)* + CO*", "rev-vdW-DF2": [-0.02, 0.38, 8.9, 9.7, 10.2], "r²SCAN+rVV10": [-0.06, 0.42, 8.5, 9.3, 9.9], "optB88-vdW": [-0.1, 0.35, 9.3, 9.9, 10.4], "RPBE": [-0.27, 0.4, 8.7, 9.5, 10.0], "bonds_at_the_saddle": "Mo–C 2.74 Å", "log10_prefactor": 13.0}, {"step": "Mo(CH2CHCH2)Cp(CO)2* → Mo(CH2CHCH2)Cp(CO)2(g)", "rev-vdW-DF2": [5.17, 5.17, -35.8, -26.0, -19.1], "r²SCAN+rVV10": [5.74, 5.74, -41.9, -31.0, -23.4], "optB88-vdW": [4.85, 4.85, -32.4, -23.2, -16.7], "RPBE": [2.33, 2.33, -5.5, -1.0, 2.2], "log10_prefactor": 19.5}], "CH2CHCH2*": [{"step": "CH2CHCH2* → CH2CHCH* + H*", "values": "as above"}, {"step": "CH2CHCH2* + O* → CH2CHCH* + OH*", "rev-vdW-DF2": [0.74, 1.36, -0.3, 2.0, 3.7], "r²SCAN+rVV10": [0.76, 1.41, -0.9, 1.5, 3.3], "optB88-vdW": [0.75, 1.43, -1.1, 1.4, 3.2], "RPBE": [0.76, 1.41, -0.9, 1.6, 3.3], "bonds_at_the_saddle": "C–H 1.55 Å, H–O 1.22 Å", "log10_prefactor": 14.0}], "(Cp)*": [{"step": "(Cp)* → CHCHCHCHCH*", "rev-vdW-DF2": [-0.53, 0.63, 6.7, 7.8, 8.6], "r²SCAN+rVV10": [-0.61, 0.65, 6.6, 7.7, 8.5], "optB88-vdW": [-0.52, 0.66, 6.4, 7.6, 8.4], "RPBE": [-0.46, 0.69, 6.2, 7.4, 8.2], "bonds_at_the_saddle": "C–C 2.00 Å", "log10_prefactor": 13.4}, {"step": "(Cp)* → cyclo[CCHCHCHCH]* + H*", "rev-vdW-DF2": [-0.31, 0.75, 6.2, 7.3, 8.2], "r²SCAN+rVV10": [-0.41, 0.75, 6.2, 7.4, 8.2], "optB88-vdW": [-0.29, 0.8, 5.7, 6.9, 7.8], "RPBE": [-0.27, 0.78, 5.9, 7.1, 8.0], "bonds_at_the_saddle": "C–H 1.51 Å", "log10_prefactor": 14.0}, {"step": "(Cp)* + O* → cyclo[CCHCHCHCH]* + OH*", "rev-vdW-DF2": [0.81, 1.51, -2.2, 0.4, 2.3], "r²SCAN+rVV10": [0.76, 1.51, -2.2, 0.4, 2.3], "optB88-vdW": [0.82, 1.55, -2.6, 0.1, 2.0], "RPBE": [0.83, 1.5, -2.1, 0.5, 2.4], "bonds_at_the_saddle": "C–H 1.58 Å, H–O 1.16 Å", "log10_prefactor": 13.7}], "CO*": [{"step": "CO* → C* + O*", "rev-vdW-DF2": [-1.73, 0.83, 3.9, 5.4, 6.4], "r²SCAN+rVV10": [-1.88, 0.9, 3.1, 4.7, 5.8], "optB88-vdW": [-1.71, 0.82, 4.0, 5.4, 6.4], "RPBE": [-1.4, 1.03, 1.8, 3.6, 4.9], "bonds_at_the_saddle": "C–O 1.88 Å", "log10_prefactor": 12.7}, {"step": "CO* → CO(g)", "rev-vdW-DF2": [1.97, 1.97, -4.7, -1.1, 1.4], "r²SCAN+rVV10": [2.17, 2.17, -6.7, -2.8, -0.1], "optB88-vdW": [1.91, 1.91, -4.0, -0.5, 1.8], "RPBE": [1.45, 1.45, 0.9, 3.5, 5.3], "log10_prefactor": 16.2}]}, "the_precursor_alone": {"about": "One dose and purge of the precursor on the clean face at 400 °C, in rev-vdW-DF2's simulation.", "gases_given_off_less_taken_up_per_nm2": {"H2(g)": 4.1, "Mo(CH2CHCH2)Cp(CO)2(g)": -1.6}, "left_on_each_nm2": {"C2*": 2.4, "MoCp(CO)2*": 1.5, "C*": 0.51, "O*": 0.16}, "one_of_its_routes": "Mo(CH2CHCH2)Cp(CO)2(g) → MoCp(CO)2* + 5/2 H2(g) + 3/2 C2*", "steps": [{"step": "Mo(CH2CHCH2)Cp(CO)2(g) → Mo(CH2CHCH2)Cp(CO)2*", "values": "as above"}, {"step": "Mo(CH2CHCH2)Cp(CO)2* → MoCp(CO)2* + CH2CHCH2*", "values": "as above"}, {"step": "CH2CHCH2* → CH2CHCH* + H*", "values": "as above"}, {"step": "CH2CHCH* → CHCHCH* + H*", "values": "as above"}, {"step": "CHCHCH* → C2H2* + CH*", "values": "as above"}, {"step": "C2H2* → CHC* + H*", "values": "as above"}, {"step": "CHC* → C2* + H*", "values": "as above"}, {"step": "CH* → C* + H*", "values": "as above"}, {"step": "2 C* → C2*", "times": "1/2", "values": "as above"}, {"step": "2 H* → H2*, with no saddle by assumption", "times": "5/2", "values": "as above"}, {"step": "H2* → H2(g)", "times": "5/2", "values": "as above"}]}, "by_thermodynamics": {"about": "Each reactant's most favourable overall reaction by itself or with the film, whatever its rate, among the calculated solids and this network's gases, by rev-vdW-DF2's free energy at 300 °C.", "Mo(CH2CHCH2)Cp(CO)2": {"reaction": "20 Mo(s) + Mo(CH2CHCH2)Cp(CO)2(g) → 10 Mo2C(s) + MoO2(s) + 5 H2(g)", "electronic energy, and free energy at 200, 300 and 400 °C with each gas at 1 bar, in eV": {"rev-vdW-DF2": [-9.21, -12.23, -12.58, -12.96], "r²SCAN+rVV10": [-8.45, -11.48, -11.83, -12.21], "optB88-vdW": [-8.87, -11.89, -12.24, -12.62], "RPBE": [-5.31, -8.34, -8.69, -9.06]}, "agreement": "The functionals agree on the sign at 300 °C, where they differ by up to 3.89 eV, or 34% of its mean size."}, "H2O2": {"reaction": "Mo(s) + H2O2(g) → MoO2(s) + H2(g)", "electronic energy, and free energy at 200, 300 and 400 °C with each gas at 1 bar, in eV": {"rev-vdW-DF2": [-4.86, -4.71, -4.64, -4.57], "r²SCAN+rVV10": [-5.14, -4.99, -4.92, -4.85], "optB88-vdW": [-5.19, -5.03, -4.96, -4.9], "RPBE": [-3.96, -3.8, -3.73, -3.66]}, "agreement": "The functionals agree on the sign at 300 °C, where they differ by up to 1.23 eV, or 27% of its mean size."}}, "decomposition_in_the_gas": {"method": "Single points in Gaussian bases in our DFT code, on PBE0-D3(BJ) structures, for the single steps that a search with the learned potential OrbMol-v2 found likeliest. Saddles have transition-state theory's rates, and bonds that break without one a ceiling, from rejoining at every collision. The rates are for 10 Pa of the vapour in 100 Pa of N2, and are forward ones alone, so less is lost where the products rejoin. Surfaces, chains and routes of several steps aren't counted, and can be far faster. Against 5 measured rates of silanes' and aluminium alkyls' eliminations at high pressure, the rates were off by a mean factor of 18.1 in ωB97M-V, 19.8 in PBE0-D3(BJ) and 86.0 in r²SCAN-D4. As free-energy barriers, in ωB97M-V, 8 differences between them of over 0.2 eV (0.68 on average) were 29% off, and 100% had the right sign. So ωB97M-V missed our pass mark (tenfold, with differences under 50% off and 85% right in sign). No transition metal's rate was checked, nor the slowing at low pressure. These rates aren't in the simulation.", "Mo(CH2CHCH2)Cp(CO)2": {"fastest_at_400_°C": "Mo(CH2CHCH2)Cp(CO)2 → Mo(CH2CHCH2)Cp(CO) + CO", "log10 of a ceiling on the calculated channels' forward rate per second at 200, 300 and 400 °C": {"ωB97M-V": [-2.1, 1.5, 4.0], "PBE0-D3(BJ)": [-6.0, -1.7, 1.3], "r²SCAN-D4": [-6.8, -2.4, 0.7], "ωB97M(2)": [-4.1, -0.2, 2.6], "CCSD(T)": [-3.4, 0.4, 3.1]}}, "H2O2": {"fastest_at_400_°C": "H2O2 → 2 OH", "doubts": ["The total lacks H2O2 → H2 + O2, which has no rate but may be faster."], "log10 of a ceiling on the calculated channels' forward rate per second at 200, 300 and 400 °C": {"ωB97M-V": [-11.9, -8.1, -5.5], "PBE0-D3(BJ)": [-11.1, -7.5, -4.9], "r²SCAN-D4": [-10.5, -7.0, -4.5], "ωB97M(2)": [-12.1, -8.3, -5.6], "CCSD(T)": [-11.5, -7.8, -5.2]}}}}, "simulated_growth": {"about": "Simulated every 25 °C. Growth is the metal's atoms a nm² in the last cycle, and counts from 0.15. It's unlimited, as in chemical vapour deposition, if it's over 30 or if a dose of the precursor by itself still deposits over a quarter as much after 200 to 1,900 s of it, on the shared steps, which lack any traps or routes that this cycle's add. That deposit may then still be changing, by tenfold or more. What one reactant deposits otherwise is named at about that share, and etching is a net loss of the metal. Such rates assume an endless supply of gas. Self-limited growth needn't be saturated, since the cycle may clear the residues that stop a reactant by itself. A window is where growth is self-limited, the metal's share of the deposit is within 9 at.% of the film's, the precursor doesn't go on depositing with its residues, and no foreign solid is named. One is named only if it's favoured at the end of every dose (in unlimited growth, of the precursor's), among the elements and the incomplete set of compounds, nearly all binary, that were calculated. The face also has to hold over one atom a nm² of each of its foreign elements, even if only in whole ligands, so a solid may be favoured within a window too. Of several, the one that gains most for each of its atoms is named, though another may be more stable. All four functionals put every checked deposition from a halide, a carbonyl or RuO4 too far uphill, by about half of its enthalpy's mean size, so a lack of growth, or etching, may be false even where they agree.", "doubt": "As the precursor lands, a ligand already lets go of much of its hold on the metal, so its binding includes that, and its first barriers aren't those of the whole molecule. Whether a search finds such a form is partly chance, and can make similar precursors' binding differ by over 2 eV. The precursor's carbon has no sink in the model's main runs, so any that stays shuts the face, and limits the growth by assumption. A lack of deposition by the precursor alone, or a window's upper end, is therefore no sign that it's stable. In the other limit, if its carbon can also become graphite with no barrier, which may be too easy, the precursor alone first goes on depositing at 525 °C in rev-vdW-DF2. Only bare C atoms and chains become graphite, so any other fragments can jam the face, and delay that by over 100 K. Near or below the simulated amounts of O*, DFT's layers rebuild the face or react, so their saturation is unsure, and a real face may go on reacting. Whether rev-vdW-DF2 has a window rests on which adsorbates are assumed to crowd each other.", "rev-vdW-DF2": {"outcomes": {"50 to 175 °C": "no growth of Mo, with solid MoO2 favoured", "200 to 350 °C": "self-limited growth, with solid MoO2 favoured", "375 to 650 °C": "self-limited growth"}, "°C": [100, 150, 200, 250, 300, 350, 400], "Mo in a cycle": [0, 0, 1.5, 1.5, 1.4, 1.4, 1.4], "Mo from the precursor alone, with no sink for its carbon": [0, 0, 0, 0, 0, 0, 0], "Mo from the precursor alone, if its residues can form solids, and its carbon graphite, with no barrier": [0, 0, 0, 0, 0, 0, 0], "earlier_cycles_that_did_grow_where_the_last_doesn't,_if_ten_or_more": {"125 °C": 24, "150 °C": 17, "175 °C": 15}, "C left in broken ligands by its first dose": [4.9, 4.8, 4.7, 4.7, 4.8, 4.8, 5.2], "at_175_°C_where_the_cycles_give_no_growth": {"left_on_each_nm2": {"O*": 16, "MoO(Cp)*": 2.4, "H*": 0.11, "MoCp(CO)2*": 0.085}, "most_limiting_step": "The face is still slowly filling with C and O, of which the doses remove less than they bring."}}, "r²SCAN+rVV10": {"outcomes": {"50 to 175 °C": "no growth of Mo, with solid MoO2 favoured", "200 to 400 °C": "self-limited growth, with solid MoO2 favoured", "425 to 650 °C": "self-limited growth"}, "°C": [100, 150, 200, 250, 300, 350, 400], "Mo in a cycle": [0, 0, 0.67, 1.5, 1.5, 1.4, 1.4], "Mo from the precursor alone, with no sink for its carbon": [0, 0, 0, 0, 0, 0, 0], "Mo from the precursor alone, if its residues can form solids, and its carbon graphite, with no barrier": [0, 0, 0, 0, 0, 0, 0], "earlier_cycles_that_did_grow_where_the_last_doesn't,_if_ten_or_more": {"150 °C": 50, "175 °C": 25}, "C left in broken ligands by its first dose": [4.9, 4.8, 4.7, 4.7, 4.7, 4.8, 4.9], "at_175_°C_where_the_cycles_give_no_growth": {"left_on_each_nm2": {"O*": 16, "MoO(Cp)*": 2.3, "H*": 0.33, "MoCp(CO)2*": 0.13}}}, "optB88-vdW": {"outcomes": {"50 to 200 °C": "no growth of Mo, with solid MoO2 favoured", "225 to 375 °C": "self-limited growth, with solid MoO2 favoured", "400 to 650 °C": "self-limited growth"}, "°C": [100, 150, 200, 250, 300, 350, 400], "Mo in a cycle": [0, 0, 0, 1.3, 1.3, 1.3, 1.3], "Mo from the precursor alone, with no sink for its carbon": [0, 0, 0, 0, 0, 0, 0], "Mo from the precursor alone, if its residues can form solids, and its carbon graphite, with no barrier": [0, 0, 0, 0, 0, 0, 0], "C left in broken ligands by its first dose": [4.9, 4.7, 4.7, 4.7, 4.8, 4.9, 5.4], "at_200_°C_where_the_cycles_give_no_growth": {"left_on_each_nm2": {"O*": 16, "MoO(Cp)*": 2.3, "MoCp(CO)2*": 0.13}, "most_limiting_step": "The face is still slowly filling with C and O, of which the doses remove less than they bring."}}, "RPBE": {"outcomes": {"50 to 225 °C": "no growth of Mo, with solid Mo4O11 favoured", "250 to 300 °C": "self-limited growth, with solid Mo4O11 favoured", "325 to 650 °C": "self-limited growth"}, "°C": [100, 150, 200, 250, 300, 350, 400], "Mo in a cycle": [0, 0, 0, 0.27, 1.1, 1.1, 1.3], "Mo from the precursor alone, with no sink for its carbon": [0, 0, 0, 0, 0, 0, 0], "Mo from the precursor alone, if its residues can form solids, and its carbon graphite, with no barrier": [0, 0, 0, 0, 0, 2.4, 21], "C left in broken ligands by its first dose": [4.5, 4.5, 4.5, 4.5, 4.6, 5.3, 8.5], "at_225_°C_where_the_cycles_give_no_growth": {"left_on_each_nm2": {"O*": 14, "MoO(Cp)*": 2.4}, "most_limiting_step": "The face is still slowly filling with C and O, of which the doses remove less than they bring."}}, "rev-vdW-DF2, if every adsorbate crowds every other": {"50 °C": "no growth of Mo, with solid MoO2 favoured", "75 to 200 °C": "no growth of Mo, with solid C favoured", "225 to 650 °C": "no growth of Mo, with solid MoO2 favoured"}}, "one_simulated_cycle": {"about": "Cycle 10 of rev-vdW-DF2's simulation at 400 °C, on each nm². Only the largest amounts are given.", "doses": [{"dose": "Mo(CH2CHCH2)Cp(CO)2", "gases_given_off_less_taken_up": {"H2(g)": 5.3, "Mo(CH2CHCH2)Cp(CO)2(g)": -1.4, "CO(g)": 0.71, "CO2(g)": 0.69, "CpH(g)": 0.021}, "left_after_its_purge": {"O*": 14, "C2*": 2.8, "MoCp(CO)2*": 1.2, "C*": 0.56, "CCHCHCC*": 0.15}}, {"dose": "H2O2", "gases_given_off_less_taken_up": {"H2O2(g)": -400, "O2(g)": 360, "H2(g)": 340, "H2O(g)": 70, "CO2(g)": 12, "CO(g)": 0.043}, "left_after_its_purge": {"O*": 15, "MoO(Cp)*": 0.71}}]}, "simulated_window_up_to_400_°C": {"rev-vdW-DF2": "375 to 400 °C", "r²SCAN+rVV10": "none", "optB88-vdW": "400 °C", "RPBE": "325 to 400 °C", "agreement": "The functionals disagree on whether there is one.", "rev-vdW-DF2, if every adsorbate crowds every other": "none", "what the precursor's own deposition leaves of each window if its carbon can also become graphite with no barrier": {"rev-vdW-DF2": "375 to 400 °C", "optB88-vdW": "400 °C", "RPBE": "none"}, "caveat": "Within rev-vdW-DF2's window, a long dose of the precursor by itself favours solid C. It might go on decomposing on that solid, which the model can't show, so a real window may end far lower.", "solids_within_a_cycle": "At 400 °C rev-vdW-DF2 favours solid C after Mo(CH2CHCH2)Cp(CO)2, by 0.78 eV an atom; and MoO2 after H2O2, by 1.44 eV an atom. The model keeps such atoms on top, for another dose to remove, so a real film may be less pure, or that solid.", "self-limited growth, without the window's other conditions": {"rev-vdW-DF2": "200 to 400 °C", "r²SCAN+rVV10": "200 to 400 °C", "optB88-vdW": "225 to 400 °C", "RPBE": "250 to 400 °C"}}}